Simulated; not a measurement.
{"formula": "Ca2MgSbN", "space_group": "P4/mmm", "property": "orbital make-up of the electronic states", "method": {"name": "r²SCAN, with Löwdin's projections of the states", "program": "our DFT code", "known_error": "In our tests on 61 crystals, our DFT code and VASP agreed within 0.05 eV on a centre and 1 point on a share nine times in ten, but another choice of orbitals often changes a share by 10 to 60% of itself, and typically moves a centre by 0.1 eV, or by 0.3 for an early metal's d and 0.7 for a metal's p."}, "notes": ["Our DFT code projects the states on free atoms' orbitals, made orthogonal by Löwdin's method, and our own script averages over energy, so counts and shares are approximate.", "A shell's centre is the mean energy of the middle 80% of its filled states, over all its element's atoms, and its marks are the means around their 10% and 90% points. Its count includes its share of the bonds, so a formally empty shell has one too.", "What a shell has below the lowest energy that is counted, as in the 2s bands of N, O and F, is left out, so its count can be short.", "Energies are from the Fermi level, and states are counted down to −12 eV, or −17 for Sb 5s. A shell may have gaps between its marks, so its centre is a mean and needn't be a level. Weight in a distant band can pull a mark far out, and the centre too.", "Densities of states are of both spins, and are converged to about 5%, except beside narrow peaks and in dips. Those at the Fermi level are averaged over about 0.1 eV, so beside a steep edge they take in its tail.", "The rest of the states lies in shells that aren't named, such as most elements' outer s, or in no orbital, as between the atoms. Most metals' empty p shells aren't projected on, so their neighbours' counts and shares take in part of that weight.", "The empty d shell of Ca is projected on for the shares, and not for the counts.", "The d shell of Ca is wide enough to take in part of the neighbours' states, so its weight at the Fermi level can be too high.", "These states are calculated without spin–orbit coupling, which would split Sb 5p."], "caution": "The crystal's structure or ground state is in some doubt; see the notes after the results.", "values": {"filled_shells": {"Sb 5s": {"electrons_per_atom": 1.8, "centre_eV": -9.15, "lower_mark_eV": -9.4, "upper_mark_eV": -7.9}, "Sb 5p": {"electrons_per_atom": 4.9, "centre_eV": -2.22, "lower_mark_eV": -3.8, "upper_mark_eV": -1.1}, "N 2p": {"electrons_per_atom": 4.9, "centre_eV": -2.39, "lower_mark_eV": -4.0, "upper_mark_eV": -1.4}}, "states_at_the_fermi_level_per_eV_per_atom": 0.007, "mean_states_per_eV_per_atom_in_ranges_from_the_fermi_level": {"−1.5 to 0 eV": 0.28, "−0.3 to 0 eV": 0.01, "0 to 0.3 eV": 0.008, "0 to 1.5 eV": 0.079}, "shares_at_the_fermi_level_percent": {"Sb 5p": 56, "Ca 3d": 21, "N 2p": 8, "Sb 5s": 2, "the rest": 13}, "states_at_the_fermi_level_per_eV_per_atom_of_its_element": {"Ca 3d": 0.004, "Sb 5s": 0.001, "Sb 5p": 0.02, "N 2p": 0.003}}, "structure": {"cell": {"a": 4.897, "c": 4.31}, "sites": [["Ca", "2e", 0, 0.5, 0.5], ["Mg", "1a", 0, 0, 0], ["Sb", "1c", 0.5, 0.5, 0], ["N", "1b", 0, 0, 0.5]], "relaxed_in": "r²SCAN", "starting_structure": "a calculated one from the Alexandria database"}, "ground_state": {"method": "r²SCAN", "program": "our DFT code", "energy_above_hull_meV_per_atom": 34, "magnetic_order": "none"}, "notes_on_the_results": {"notes": ["Within 1.5 eV of the Fermi level the density of states, per eV and atom and averaged over about 0.1 eV, is highest (0.98) at the lower end of that range. Within 1.5 eV of the Fermi level it is lowest (0.004) at −0.05 eV.", "The remaining notes are on the crystal's structure and ground state.", "The ground state's bands, in r²SCAN, touch or overlap only slightly, and that functional can close a real gap."]}, "run_times": {"this_property": ["Our DFT code, r²SCAN single point with density of states, 2 runs (5 atoms, 252 k-points, 2,940-point k-mesh for the density of states): 21 to 22 s each on 4 vCPUs (AMD EPYC).", "Of these, the runs added for the analysis of the shells (methods run: r²SCAN) used 88 vCPU-seconds.", "Of these, the runs added for the analysis of the Fermi level (methods run: r²SCAN) used 84 vCPU-seconds.", "A calculation may also rest on runs that weren't added for it."]}}